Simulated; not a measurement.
{"title": "Diffusion of Li through RhSi, by Si vacancies", "series": ["Guests in RhSi, on the Si site", "Li in silicides, on a non-metal's site"], "method": "Plane-wave PAW DFT in our DFT code, in a neutral periodic cell of the ideal crystal, of fixed size, at 0 K, with no zero-point energy or spin–orbit coupling. The learned potential PET-OMat-S 1.0 proposed starting structures, and gives none of the values. r²SCAN relaxed them with quicker settings: a 2×2×2 k-mesh, a smearing of 0.2 eV, coarser grids, larger cores for a host's late metals, and plane waves that fade out around 390 eV. r²SCAN's energies are single points at those structures, on a 6×6×5 mesh (interpolated from a coarser one) with that cutoff at 450 eV and a search for lower electronic and magnetic states, and are extrapolated from a smearing of 0.1 eV to none. PBEsol, RPBE and optB86b-vdW gave single points on the coarse mesh, with spin only where r²SCAN has moments and with those structures stretched to each one's own lattice, and take r²SCAN's correction for the mesh.", "search": "The potential found 26 forms and tried 86 paths between them. r²SCAN then made 17 relaxations, screened the saddles that could matter by single points, and made 7 climbing-image elastic bands, from bent starts. No saddle's vibrations were calculated. The search allows one vacancy, within 4.9 Å of the guest, and at most one host atom on a wrong site, so it leaves out clusters of vacancies. This is diffusion through the perfect lattice, while in a real film grain boundaries are often much faster.", "definitions": "The migration barrier is the highest saddle of the lowest path found on which the guest can travel without end, over the defect's lowest form. The pair has to travel as a whole, so the vacancy must also get round the guest, or leave it and come back. A binding energy is positive where the two attract. The activation energies are the highest saddle over the lone guest on its site, with and without the cost of making the vacancy, and hold at low temperature while few guests are paired. But where a vacancy costs less than the binding energy, most guests on these sites are paired in equilibrium, so the one with equilibrium vacancies counts from the pair, and equals the migration barrier. Clusters aren't allowed for. A guest that prefers another sort of site has to pay that difference too. A removed host atom goes to a reservoir at either of two limits. Each is where the host meets that pure element (face-centred cubic Rh; diamond-cubic Si) or, if that comes first, where the other element's vacancies cost nothing. Each method has its own limits, which are named as in r²SCAN. These are outer bounds, which ignore antisites, the host's other compounds and any that the guest would form. A relaxation volume is by how much the defect would swell the crystal at a fixed shape (which the bulk modulus also assumes), and directions are on the conventional cell's three axes.", "known_errors": "Against measurements, the main method's activation energies with equilibrium vacancies, taken at a pure element's chemical potential or midway between the two and not at these records' narrower limits, were 51% off on average (2.25 eV, and at worst 101% too high, for Mo in MoSi₂) for 10 cases in TiC, ZrC, NbC, NiAl, MoSi₂, TiSi₂, CoSi₂ and TiN, and 9 were too high. That misses our mark for the values. The other functionals erred alike. The cell's size and the search's limits explain a part. The rest, which wasn't tested, is probably that real samples are off stoichiometry, and diffuse by clusters of defects or along boundaries. So diffusion in a real film may be many decades faster. The barrier wasn't checked apart from the other terms. In tests, a final mesh 1.6 times as dense moved 9 barriers by 0.01 eV on average (0.4% of their size, and 0.03 eV at most), and 21 vacancies' formation energies by 0.03 eV on average (1.4% of their size, and 0.13 eV at most). Cells of twice the size moved 14 barriers by 0.09 eV on average (3.0% of their size, and 0.39 eV at most), and 12 vacancies' formation energies by 0.07 eV on average (2.3% of their size, and 0.29 eV at most). VASP in our DFT code's place moved 7 barriers by 0.01 eV on average (0.3% of their size, and 0.02 eV at most), and 4 vacancies' formation energies by 0.01 eV on average (0.3% of their size, and 0.02 eV at most). The search can miss a lower path or form. Of 53 routes that a test searched again, twice as hard and with other potentials, 4 ended with a saddle or a resting form over 0.1 eV lower, and 2 with one that much higher, by up to 23% of the barrier. Binding energies are less sure in proportion. The denser mesh moved 7 of them by 0.03 eV on average (9% of their size, and 0.06 eV at most), and the larger cells moved 10 by 0.04 eV (10%, and 0.14 eV at most).", "host": {"name": "RhSi", "structure": "MnP type", "space_group": "Pnma (62)", "r²SCAN lattice constants, Å": [5.545, 3.092, 6.376], "r²SCAN bulk modulus, GPa": 218, "supercell": "96 sites, at least 11.26 Å from their images", "formation energy, eV per atom": {"r²SCAN": -0.85, "PBEsol": -0.88, "RPBE": -0.79, "optB86b-vdW": -0.78}, "r²SCAN mean Bader charges, e": {"Rh": -0.81, "Si": 0.81}, "r²SCAN chemical potentials, in eV from the pure elements'": {"Rh-rich": {"Rh": 0.0, "Si": -1.69}, "Si-rich": {"Rh": -1.69, "Si": 0.0}}}, "values": {"migration barrier, eV": {"r²SCAN": 0.74, "PBEsol": 0.71, "RPBE": 0.66, "optB86b-vdW": 0.69}, "vacancy's formation energy, eV": {"against pure Si": {"r²SCAN": 3.07, "PBEsol": 3.29, "RPBE": 2.79, "optB86b-vdW": 3.06}, "Rh-rich": {"r²SCAN": 1.38, "PBEsol": 1.52, "RPBE": 1.21, "optB86b-vdW": 1.49}, "Si-rich": {"r²SCAN": 3.07, "PBEsol": 3.29, "RPBE": 2.79, "optB86b-vdW": 3.06}}, "activation energy with equilibrium vacancies, eV": {"Rh-rich": {"r²SCAN": 1.92, "PBEsol": 2.1, "RPBE": 1.72, "optB86b-vdW": 2.02}, "Si-rich": {"r²SCAN": 3.61, "PBEsol": 3.87, "RPBE": 3.3, "optB86b-vdW": 3.59}}, "binding energy of the lowest pair, eV": {"r²SCAN": 0.2, "PBEsol": 0.12, "RPBE": 0.15, "optB86b-vdW": 0.16}, "activation energy at a fixed concentration of vacancies, eV": {"r²SCAN": 0.54, "PBEsol": 0.58, "RPBE": 0.51, "optB86b-vdW": 0.53}, "r²SCAN binding energy of a pair 4.83 Å apart, partly with the quicker settings, eV": -0.01, "the path's highest hop that moves the guest": {"in which": "the guest moves 2.24 Å", "its top over the lowest pair, eV": {"r²SCAN": 0.34, "PBEsol": 0.37, "RPBE": 0.28, "optB86b-vdW": 0.36}}, "directions": "That barrier is for travel along [0 1 0] or any equivalent. A vacancy that goes further than 4.9 Å from the guest wasn't tried, and might open more directions at that barrier.", "migration barrier in all three dimensions (an upper bound), eV": {"r²SCAN": 1.65, "PBEsol": 1.83, "RPBE": 1.54, "optB86b-vdW": 1.68}, "agreement": "r²SCAN, PBEsol, RPBE and optB86b-vdW put the migration barrier from 0.66 to 0.74 eV, a spread of 11% of r²SCAN's value."}, "rates": {"about": "Each is log₁₀ of a rate in s⁻¹, as ν exp(−E/kT) with that functional's energy. ν is 6.8 THz, the frequency in a sine-shaped well of the limiting hop's r²SCAN height, length and mass. That leaves out the entropy and the number of equivalent hops, which can add two or more decades, and an error of 0.1 eV is 0.75 decades at 400 °C.", "one pair's passages over the highest saddle": {"100 °C": {"r²SCAN": 2.8, "PBEsol": 3.3, "RPBE": 3.9, "optB86b-vdW": 3.6}, "400 °C": {"r²SCAN": 7.3, "PBEsol": 7.5, "RPBE": 7.9, "optB86b-vdW": 7.7}, "800 °C": {"r²SCAN": 9.3, "PBEsol": 9.5, "RPBE": 9.7, "optB86b-vdW": 9.6}}}, "the lowest form, in r²SCAN": {"form": "The guest is on a site of Si, 0.08 Å from its centre. Empty site: Si (4.8 Å from the guest).", "guest's nearest atoms' distances, Å": {"Rh": [2.45, 2.52, 2.53, 2.54, 2.59, 2.59], "Si": [2.61, 2.61, 3.0, 3.0]}, "guest's Bader charge, e": 0.84, "guest's Bader volume, Å³": 2.9, "guest's moment, μB": 0.0, "relaxation volume, Å³": -4.9, "atoms around the guest (x y z from it, Å)": "Rh 1.78 0.00 -1.68; Rh -1.06 0.00 -2.28; Rh -1.12 -1.56 1.65; Rh -1.12 1.56 1.66; Rh 1.72 -1.64 1.04; Rh 1.72 1.64 1.04; Si -2.07 1.45 -0.62; Si -2.07 -1.45 -0.62; Si -0.03 -3.00 0.08; Si -0.03 3.00 0.08"}, "the highest saddle, in r²SCAN": {"on a hop in which": "an atom of Si moves 1.53 Å", "that atom's nearest atoms' distances, Å": {"Rh": [2.33, 2.36, 2.37, 2.39, 2.99, 3.02], "Li": [2.35], "Si": [2.98]}, "guest's nearest atoms' distances, Å": {"Si": [2.35, 2.83, 3.05], "Rh": [2.38, 2.45, 2.52, 2.57, 2.63, 2.65]}, "guest's Bader charge, e": 0.83, "guest's Bader volume, Å³": 2.9, "guest's moment, μB": 0.0, "relaxation volume, Å³": -2.6, "atoms around the guest (x y z from it, Å)": "Si -2.24 0.68 -0.28; Rh 1.66 0.13 -1.71; Rh 1.57 -1.56 1.04; Rh -1.25 -1.41 1.67; Rh 1.56 1.77 1.02; Rh -1.21 0.13 -2.33; Rh -1.26 1.64 1.66; Si -0.24 -2.82 0.00; Si -0.24 3.04 0.00; Si 0.49 -1.40 -3.14"}, "path": {"about": "Energies here are r²SCAN's with the quicker settings, over form A, which is the lowest with the final ones. These hops can be repeated without end, and each round advances the guest by 1.55 Å along [0 1 0] on average.", "forms": {"A": {"energy, eV": 0.0, "form": "The guest is on a site of Si, 0.08 Å from its centre. Empty site: Si (4.8 Å from the guest)."}, "B": {"energy, eV": 0.11, "form": "The guest is on a site of Si, 0.25 Å from its centre. Empty site: Si (2.4 Å from the guest)."}, "C": {"energy, eV": 0.55, "form": "The guest is on a site of Si, 0.25 Å from its centre. Empty or shared sites: Si (2.8 Å from the guest), Si (2.8 Å from the guest). An atom of Si lies off the sites, 2.33 Å from the guest."}}, "hops": [{"from": "B", "to": "C", "in which": "an atom of Si moves 1.53 Å", "top, eV": 0.74}, {"from": "C", "to": "B", "in which": "an atom of Si moves 1.53 Å", "top, eV": 0.74}, {"from": "B", "to": "B", "in which": "the guest moves 2.24 Å", "top, eV": 0.36}]}, "run_times": ["r²SCAN relaxation of the perfect supercell, in our DFT code (96 atoms): 36 s on 16 vCPUs (AMD EPYC).", "r²SCAN single points at the full cutoff, on the fine mesh with a search for lower electronic states, and on the coarse mesh, in our DFT code, 11 runs (95 to 96 atoms): 28 to 74 s each on one H100.", "single points in PBEsol, RPBE, optB86b-vdW, in our DFT code, 4 runs (95 to 96 atoms): 8 to 34 s each on one H100.", "relaxations of a reference crystal or molecule in each functional, in our DFT code, 8 runs (1 to 8 atoms): 6 to 69 s each on 8 vCPUs (AMD EPYC, Intel Xeon).", "a search for forms and paths with the learned potential PET-OMat-S 1.0, which only proposes structures (95 atoms): 1,168 s on 8 vCPUs (AMD EPYC).", "a stretch of the search for the lowest path, which is many r²SCAN relaxations and elastic bands, in our DFT code (95 atoms): 143 s on one H100.", "a search for single sites' forms with the learned potential PET-OMat-S 1.0, which only proposes structures, 2 runs (95 to 96 atoms): 35 to 235 s each on 4 vCPUs (AMD EPYC, Intel Xeon).", "r²SCAN relaxations of one site, in our DFT code, 2 runs (95 to 96 atoms): 47 to 111 s each on 8 vCPUs (AMD EPYC, Intel Xeon 6975P-C)."]}